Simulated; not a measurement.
{"formula": "Ti4RhCu", "space_group": "Cmmm", "property": "optical response and colour of a metal", "method": {"name": "r²SCAN", "program": "dft", "known_error": "In our tests on 21 metals, its reflectance near 633 nm missed the measured one by 4 percentage points in the median, but by 19 to 28 in copper, TiN and AuAl₂, and in an earlier test by 38 in VN."}, "notes": ["The spectrum is that of independent particles, without local fields or spin–orbit coupling. The free electrons' damping isn't calculated, but taken as 0.1 eV. The transitions between bands are smeared by 0.1 eV, and their lifetimes, which would smooth peaks and dips, are left out.", "A reflectance is a flat surface's at normal incidence, and the colour is that of its mirror reflection in daylight. They and ε are means over polarisations. The film is free-standing and has that mean ε, and the sunlight is AM1.5G. The sphere is far smaller than the wavelength, and a value for a range is a mean over photon energy. The dip is the lowest clear local minimum from 390 to 750 nm, and its place is only rough.", "The lowest plasmon is taken as the first energy at which ε₁ rises through zero with an ε₂ under 2, or under 5 if that zero is sharp. The strongest peak of energy loss can lie far higher. Over 8 eV ε₁ often grazes zero, so the plasmon can be many eV wide, and another zero could have counted. Its energy hasn't been tested against measurement."], "values": {"unscreened_plasma_energy_of_free_electrons_eV": 2.94, "least_unscreened_plasma_energy_over_polarisations_eV": 2.86, "polarisation_of_plasmon_and_onset": "none, as they are those of the mean ε", "lowest_plasmon_eV": 15.74, "interband_onset_eV": null, "reflectance_percent": {"450 nm": 56, "550 nm": 63, "633 nm": 62, "650 nm": 61}, "permittivity_at_633_nm": {"ε1": -2.3, "ε2": 32}, "dip_in_reflectance": {"wavelength_nm": 690, "reflectance_percent": 60}, "interband_ε2": {"0.5 eV": 81, "0.75 eV": 68, "1 eV": 45, "1.25 eV": 45, "1.5 eV": 35, "2 eV": 31, "3 eV": 11, "5 eV": 9.4}, "plasmonic_quality_−ε1/ε2_at_633_nm": 0.07, "colour_CIELAB": {"L*": 83, "a*": -4, "b*": 5, "C*": 7}, "sunlight_absorbed_by_an_opaque_piece_percent": 38, "daylight_through_a_10_nm_film_percent": 16, "width_of_hyperbolic_range_eV": 0.0, "absorption_of_a_small_sphere_in_water_um2_per_um3": {"400 to 700 nm": 15, "700 to 1350 nm": 3.8}, "mean_interband_ε2_from_800_to_2500_nm": 54}, "structure": {"cell": {"a": 4.285, "b": 9.948, "c": 4.283}, "sites": [["Ti", "4i", 0, 0.3394, 0], ["Ti", "4j", 0, 0.1605, 0.5], ["Rh", "2a", 0, 0, 0], ["Cu", "2c", 0.5, 0, 0.5]], "relaxed_in": "r²SCAN", "starting_structure": "a calculated one from the Open Quantum Materials Database"}, "ground_state": {"method": "r²SCAN", "program": "dft", "energy_above_hull_meV_per_atom": 16, "magnetic_order": "none"}, "notes_on_the_results": {"notes": ["The free electrons' plasma energy is 2.94 eV (3.0 along a, 2.9 along b and 3.0 along c). The mean ε₁ first rises through zero at 0.36 eV, but with an ε₂ of 101 that is too damped to count as a plasmon. The lowest zero that is sharp, or has little loss, is the plasmon at 15.74 eV.", "Up to 8 eV, the mean ε₂ of the transitions between bands has a local peak of 18 at 4.1 eV. It is already over 1 at 0.3 eV, the lowest energy that is looked at, so no onset is given. A clear window, in which it stays under 1 just above the plasmon, is looked for only where the plasmon lies under 5 eV.", "At 633 nm, by axis, ε is −3.4 + 35i along a, 0.27 + 26i along b and −3.9 + 34i along c. Depending on the polarisation, it reflects 64% along a, 57% along b and 64% along c, a contrast of 7 points.", "Between 0.5 and 5 eV, a small sphere of it in water absorbs with its most prominent peak at 3.08 eV, where its cross-section for each volume is 28 μm² per μm³ and ε is −1.9 + 11i for the polarisation that absorbs most. By 5 eV that cross-section has risen further, to 56. The sphere's plasmon needs ε₁ near −3.5 and a small ε₂.", "From 1.61 eV to 1.98 eV, ε₁ is negative for one polarisation and positive for another, and that is the widest of several such stretches. But to count as hyperbolic it has to be larger in size than ε₂ in both, and no such range is 0.05 eV wide. Within that stretch it comes nearest at 1.80 eV, where ε is 0.49 + 33i along a, 2.7 + 26i along b and −3.7 + 33i along c."]}, "run_times": {"this_property": ["r²SCAN single point with independent-particle optics (6 atoms, 600 k-points, 300-point k-mesh for the optics, 97 bands, k·p interpolation between the k-points): 60 s on 4 vCPUs (AMD EPYC)."]}}